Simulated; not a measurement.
{"formula": "CsZnBP2O8", "space_group": "P-1", "property": "spin–orbit splittings at the band edges", "method": {"name": "r²SCAN with spin–orbit coupling", "program": "dft", "known_error": "In our tests on 11 semiconductors with no atom heavier than tellurium, r²SCAN's split-off energies were typically 5% under the measured ones (in Carrier and Wei, arXiv:cond-mat/0403409), while its gaps are usually too narrow, and its spin splittings have had only one test against measurement (Sakano et al., arXiv:1205.3005)."}, "notes": ["The bands, and so the gap, were made self-consistent with spin–orbit coupling, with no atom moved.", "The crystal has an inversion, which with time reversal keeps every level twofold, so no band's spins are split.", "Coordinates of k are in the reciprocal axes of the conventional cell.", "The remaining notes are on the crystal's structure and ground state.", "The gap in r²SCAN is typically 20 to 30% too narrow, by our tests."], "values": {"r²SCAN_gap_without_the_coupling_eV": 5.78, "r²SCAN_gap_with_the_coupling_eV": 5.78, "valence_top_at": "near k = (0.04, 0.17, −0.54)", "conduction_bottom_at": "Γ", "valence_spin_splitting_meV": 0, "valence_spin_splitting_coefficient_α_eV_Å": 0, "conduction_spin_splitting_meV": 0, "conduction_spin_splitting_coefficient_α_eV_Å": 0}, "structure": {"cell": {"a": 7.53, "b": 7.903, "c": 8.032, "alpha": 117.93, "beta": 102.84, "gamma": 104.64}, "sites": [["Cs", "2i", 0.2377, 0.3494, 0.0939], ["Zn", "2i", 0.2965, 0.7077, 0.7572], ["B", "2i", 0.2028, 0.9342, 0.4336], ["P", "2i", 0.0567, 0.2279, 0.4346], ["P", "2i", 0.4601, 0.901, 0.2277], ["O", "2i", 0.0475, 0.7602, 0.4147], ["O", "2i", 0.0851, 0.8029, 0.7555], ["O", "2i", 0.1019, 0.0297, 0.3499], ["O", "2i", 0.2476, 0.426, 0.5492], ["O", "2i", 0.2979, 0.8302, 0.3011], ["O", "2i", 0.3428, 0.0917, 0.6469], ["O", "2i", 0.399, 0.7203, 0.0086], ["O", "2i", 0.4867, 0.1108, 0.2576]], "relaxed_in": "r²SCAN", "starting_structure": "a measured one from the Crystallography Open Database"}, "ground_state": {"method": "r²SCAN", "program": "dft", "energy_above_hull_meV_per_atom": 0, "magnetic_order": "none"}, "notes_on_the_results": {"notes": ["Without the coupling, neither edge is a threefold level that lies clear of the other bands, so no split-off energy is given."]}, "run_times": {"this_property": ["r²SCAN+SOC single point with band energies (26 atoms, 3×3×3 k-mesh, with a search for the band edges over many further k-points): 34 s on 16 vCPUs (AMD EPYC)."]}}